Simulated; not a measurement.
{"formula": "HoGaO3", "space_group": "Pnma", "property": "elastic stiffness", "method": {"name": "r²SCAN, from the stresses under strains of about 1% with the atoms relaxed, at 0 K", "program": "our DFT code", "known_error": "In our tests of r²SCAN on semiconductors and insulators without moments, the bulk modulus was typically 6% from the measured one (167 crystals), and the shear modulus 4%, mostly too high (57)."}, "notes": ["The constants are the independent ones, in Voigt's notation, with x along a and y in the plane of a and b.", "The first three moduli are a polycrystal's, as Hill's means of Reuss's and Voigt's bounds, and they give the sound speeds and the Debye temperature. The hydrostatic bulk modulus is a single crystal's, in the limit of zero pressure. The minimum conductivity is Cahill's estimate of what vibrations alone would carry in the same solid fully disordered, at high temperature, and isn't the crystal's.", "An elastically stable crystal can still have unstable vibrations.", "With 4f held in the core, any softening from those electrons' order or their response to a strain is left out. In our tests on 19 such crystals of trivalent lanthanides, eight of them elements, the bulk modulus was typically 4% from the measured one.", "The remaining notes are on the crystal's structure and ground state.", "Ho is calculated as trivalent, with its 4f electrons held in the core, so their moment and levels are left out. Its PAW file is pslibrary's, regenerated with an added f projector that was set by agreement with VASP.", "The gap in r²SCAN is usually too narrow, but the 4f levels that are left out, above all Pr's and Tb's, can really lie inside a wide gap, and make the real one narrower still."], "caution": "The crystal's structure or ground state is in some doubt; see the notes after the results.", "structure": {"cell": {"a": 5.524, "b": 7.515, "c": 5.221}, "sites": [["Ho", "4c", 0.0694, 0.25, 0.4807], ["Ga", "4a", 0, 0, 0], ["O", "4c", 0.4635, 0.25, 0.6096], ["O", "8d", 0.1958, 0.556, 0.6939]], "relaxed_in": "r²SCAN", "starting_structure": "a calculated one from the Materials Project"}, "values": {"bulk_modulus_GPa": 206, "shear_modulus_GPa": 96.4, "young_modulus_GPa": 250, "poisson_ratio": 0.3, "elastically_stable": true, "elastic_constants_GPa": {"C11": 331, "C12": 158, "C13": 148, "C22": 301, "C23": 142, "C33": 330, "C44": 99.1, "C55": 85.3, "C66": 134}, "density_g_per_cm3": 8.66, "hydrostatic_bulk_modulus_GPa": 206, "bulk_modulus_bounds_GPa": [206, 207], "shear_modulus_bounds_GPa": [94.8, 98.1], "universal_anisotropy_index": 0.17, "bulk_over_shear_modulus": 2.14, "young_moduli_along_x_y_z_GPa": [227, 207, 242], "linear_compressibilities_along_x_y_z_per_TPa": [1.44, 1.81, 1.61], "longitudinal_sound_speed_km_per_s": 6.22, "transverse_sound_speed_km_per_s": 3.34, "mean_sound_speed_km_per_s": 3.73, "debye_temperature_K": 501, "minimum_lattice_thermal_conductivity_W_per_m_K": 1.5}, "ground_state": {"method": "r²SCAN", "program": "our DFT code", "energy_above_hull_meV_per_atom": 27, "magnetic_order_without_4f_moments": "none"}, "notes_on_the_results": {"notes": ["The remaining notes are on the crystal's structure and ground state.", "Learned potentials relaxed some other structures of this formula and put them higher, and DFT didn't calculate them, so one may still be lower."]}, "run_times": {"this_property": ["Our DFT code, r²SCAN relaxation in a fixed cell for the elastic constants, 3 runs (20 atoms, 96 k-points, 4 steps): 13 to 26 s each on 16 vCPUs, summing to 56 s.", "Our DFT code, r²SCAN relaxation in a fixed cell for the elastic constants, 3 runs (20 atoms, 96 k-points, 4 steps): 28 s to 1.7 min each on 4 vCPUs, summing to 3.0 min.", "Together these used 27 vCPU-minutes."]}}